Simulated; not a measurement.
{"formula": "Mn4N", "space_group": "Pm-3m", "property": "lattice thermal conductivity", "of": {"temperature_K": 300}, "method": {"name": "the phonons' Boltzmann equation with three-phonon, four-phonon and isotope scattering but none by electrons or spins, and wave-like tunnelling between branches, on forces from r²SCAN", "program": "The DFT code, phono3py 4.13 and FourPhonon 1.3, with our own scripts for the force constants", "known_error": "In our test on six metals, against the lattice's part in published calculations that have the electrons' scattering, three came within 15% and three were about 2 to 4 times too high, and four carbides and nitrides that we checked for their high values were 4 to 9 times too high."}, "notes": ["The conductivity is a mean over directions, for the perfect lattice as it is at 0 K, whether or not that survives to this temperature.", "The force constants were fitted to the forces in 74 randomly displaced supercells, without the long-range forces of Born charges, which need a gap.", "In r²SCAN the crystal has no gap, or one of under 0.1 eV. Heat that electrons carry, which is most of a good metal's, is left out, and so is their scattering of phonons. In our test, InAs, InSb and black phosphorus, whose calculated gaps are under 0.1 eV, came within 13% of their measured conductivities. Cu, TiC and θ-TaN came within 15% of the lattice's part in published calculations that have that scattering, but W was 4 times as high. Al was about 2 to 3.5 times as high as published even without it.", "The strongest bonds set the cubic forces' share, which says little of a loosely held atom.", "The carriers' medians are weighted by the heat that each mode carries, and that of the free path needn't be the product of the other two. These medians follow whichever modes still carry the heat, so more scattering can raise them.", "Branches are counted from the lowest at each wavevector.", "The phonons' mesh has 2,197 wavevectors, and a listed mode's share of the heat is that of all its equivalent wavevectors together. The modes nearest Γ also stand for the longer waves that the mesh misses, so their shares, and those of the lowest frequencies, depend on the mesh. The four-phonon rates are sampled at random, so the lifetime and share of a mode that is scattered mostly that way can be far off.", "The grains' walls are taken to scatter every phonon.", "The heat capacity and the diffusivity too are the vibrations' alone.", "The supercells' electrons are smeared by 0.2 eV, which weakens any anomaly that comes from the Fermi surface.", "Wavevectors q are in the reciprocal axes of the conventional cell.", "The remaining notes are on the crystal's structure and ground state.", "r²SCAN can give a metal moments that are too large, or that the real one lacks, and can choose the wrong order.", "r²SCAN's large moments on Mn made several metals' volumes over 5% too large in our tests."], "caution": "Some of these results are doubtful; see the notes after them.", "values": {"conductivity_W_per_m_K": 20, "isotopically_pure_conductivity_W_per_m_K": 20, "conductivity_in_100_nm_grains_W_per_m_K": 14, "lattice_thermal_diffusivity_mm2_per_s": 7.2, "isochoric_heat_capacity_MJ_per_m3_K": 2.83, "heat_carriers": {"median_free_path_nm": 30, "median_speed_km_per_s": 2.6, "median_lifetime_ps": 16, "percent_of_heat_capacity_that_carries_half_the_heat": 5.3}, "frequency_below_which_heat_is_carried_cm-1": {"50%": 127, "90%": 202}, "percent_of_heat_by_frequency_cm-1": {"0 to 50": 12, "50 to 75": 10, "75 to 100": 11, "100 to 125": 17, "125 to 150": 17, "150 to 175": 13, "175 to 200": 10, "200 to 225": 6, "over 225": 5}, "percent_of_heat_by_branch": {"1": 15, "2": 20, "3": 29, "4": 6, "5": 3, "6": 7, "7 to 15": 21}, "modes_that_carry_the_most_heat": [{"branch": 3, "at": "q = (1/13, 0, 0)", "equivalent_wavevectors": 6, "frequency_cm-1": 43, "speed_km_per_s": 6.4, "lifetime_ps": 56, "percent_of_heat": 3.7}, {"branch": 3, "at": "q = (1/13, 1/13, 0)", "equivalent_wavevectors": 12, "frequency_cm-1": 57, "speed_km_per_s": 6.0, "lifetime_ps": 28, "percent_of_heat": 2.9}, {"branch": 3, "at": "q = (3/13, 2/13, 1/13)", "equivalent_wavevectors": 48, "frequency_cm-1": 132, "speed_km_per_s": 3.9, "lifetime_ps": 23, "percent_of_heat": 2.7}, {"branch": 3, "at": "q = (2/13, 1/13, 0)", "equivalent_wavevectors": 24, "frequency_cm-1": 88, "speed_km_per_s": 5.2, "lifetime_ps": 18, "percent_of_heat": 2.1}, {"branch": 2, "at": "q = (1/13, 1/13, 0)", "equivalent_wavevectors": 12, "frequency_cm-1": 38, "speed_km_per_s": 4.0, "lifetime_ps": 48, "percent_of_heat": 2.1}, {"branch": 3, "at": "q = (2/13, 1/13, 1/13)", "equivalent_wavevectors": 24, "frequency_cm-1": 95, "speed_km_per_s": 5.2, "lifetime_ps": 18, "percent_of_heat": 2.0}, {"branch": 3, "at": "q = (2/13, 2/13, 1/13)", "equivalent_wavevectors": 24, "frequency_cm-1": 112, "speed_km_per_s": 4.8, "lifetime_ps": 17, "percent_of_heat": 1.5}, {"branch": 1, "at": "q = (1/13, 1/13, 0)", "equivalent_wavevectors": 12, "frequency_cm-1": 33, "speed_km_per_s": 3.6, "lifetime_ps": 41, "percent_of_heat": 1.5}], "heat_capacity_weighted_anharmonic_linewidth_percent_of_frequency": 0.4, "cubic_forces_at_classical_thermal_displacements_percent_of_harmonic": 16, "four_phonon_percent_of_heat_carrying_phonons_scattering": 16, "tunnelling_percent_of_conductivity": 0}, "structure": {"cell": {"a": 3.973}, "sites": [["Mn", "1a", 0, 0, 0], ["Mn", "3c", 0, 0.5, 0.5], ["N", "1b", 0.5, 0.5, 0.5]], "relaxed_in": "r²SCAN", "starting_structure": "a calculated one from the Materials Project"}, "ground_state": {"method": "r²SCAN", "program": "dft", "energy_above_hull_meV_per_atom": 0, "magnetic_order": "ferrimagnetic"}, "notes_on_the_results": {"notes": ["Its phonons live so long that scattering by electrons, which is left out, may well dominate. So the conductivity may be several times too high, and fall too fast with temperature.", "The forces are those of its ferrimagnetic order at 0 K. Heat that the spins carry is left out, and so is their scattering of phonons.", "The conductivity would be 26% higher without four-phonon scattering, and 5% higher in the relaxation-time approximation.", "Our own correction for the longest sound waves, which phono3py's mesh samples poorly, gives 6% of the conductivity.", "A separate calculation of its harmonic spectrum, by frozen waves, found no imaginary mode at its own wavevectors.", "The remaining notes are on the crystal's structure and ground state.", "Learned potentials relaxed some other structures of this formula and put them higher, and DFT didn't calculate them, so one may still be lower."]}, "run_times": {"this_property": ["Drawing of randomly displaced supercells: 1 s on 4 vCPUs (AMD EPYC).", "r²SCAN single point, 78 runs (spin-polarised): from 37 s (20 atoms, 75 k-points) to 5.0 min (30 atoms, 120 k-points) on 16 vCPUs, summing to 2.0 h.", "phono3py and FourPhonon, phonon Boltzmann transport with three-phonon scattering and randomly sampled four-phonon processes, after a fit of force constants to given forces (5 atoms, 2,197 three-phonon q-points): 69 s on 16 vCPUs (AMD EPYC).", "Together these used 33 vCPU-hours."]}}